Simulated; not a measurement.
{"material": "amorphous Sb₁₆Te₆₉Se₁₅", "family": "infrared chalcogenide glasses", "design": {"base": "Te", "second": "Se", "second_percent": 15, "third": "Sb", "third_percent": 16, "fourth": null, "fourth_percent": 0}, "nominal_atomic_percent": {"Sb": 16.0, "Se": 15.0, "Te": 69.0}, "method": "One cell of this glass. A learned potential (a NEP) made a melt of about 100 atoms at 1400 K. The DFT code then cooled it on r²SCAN+rVV10's own forces, from 1200 to 300 K at 14 K/ps under 0.3 GPa, at Γ, with large-core PAW datasets, a cutoff of 300 eV, a smearing of 0.15 eV, steps of 10 fs and a loose convergence of the electrons. It then relaxed the atoms and the volume at 0 K, with its usual datasets. One cell's values scatter about the glass's. The load was chosen to bring six trial glasses near their measured densities when a learned potential cooled them. So fast a quench leaves more disorder than a real glass has, and the composition may really crystallise or unmix. The DFT code calculated the cells in r²SCAN+rVV10 at Γ, without spin. A cell counts as relaxed if no force is over 0.15 eV/Å. A learned potential proposes how the ions follow a strain or a field, and directions in which it slides are pinned. That can leave one cell's modulus a fifth too high. The moduli are Voigt's averages, an upper bound. Neighbours are counted within 0.4 Å of the sum of their covalent radii but not across four-membered rings, and their means are over the atoms. The mean bond length averages each kind of bond's median. The formation energy is from the elements' crystals, in the same build and at the same cutoff but on their own k-meshes, with no correction. The electrons' responses are plain r²SCAN's. ε∞ and the Born charges are by perturbation theory, on a shifted 2×2×2 mesh. The spectrum is the DFT code's, of independent electrons on a 2×2×2 mesh, with the empty bands raised by HSE06's shift. Tauc's line is fitted where α is 100,000 to 400,000 per cm. The index is at 1550 nm, from that spectrum alone. The index leaves out the defects' absorption, below the Tauc gap or under 0.25 eV in r²SCAN. From that cut up to the foot of the range of Tauc's fit, or to 0.2 eV above the cut if that is higher, ε₂ is capped by a curve of Tauc's form, (1 − cut/E)², which is scaled to meet the spectrum there, so that ε₂ falls to zero with no step. That shape is a choice. The cut, and the share of ε₂ that the cap keeps, are the whole glass's. A nearly gapless cell's index can be a fifth from the others'. In plain r²SCAN this cell's gap is 0.93 eV at Γ, but 0.62 eV on the spectrum's mesh, so a gap at Γ overstates its band gap.", "check_against_measurements": "None of these values has been checked against measurements.", "atoms_in_the_cell": {"Sb": 16, "Se": 15, "Te": 69}, "density_g_per_cm3": 5.538, "youngs_modulus_gpa": null, "mean_coordination": 2.34, "mean_bond_length_angstrom": 2.777, "formation_energy_ev_per_atom": 0.031, "static_dielectric_constant": 30.292, "refractive_index": 4.165, "tauc_gap_ev": 0.813, "bulk_modulus_gpa": null, "shear_modulus_gpa": null, "electronic_dielectric_constant": 15.434, "hse06_gap_between_levels_at_gamma_ev": 1.252, "failures": [], "structure_relaxed_by_dft": {"cubic_cell_side_angstrom": 15.297, "positions_angstrom": {"Sb": [[14.584, 11.82, 1.246], [13.668, 0.976, 1.174], [13.044, 0.933, 8.002], [1.06, 5.872, 9.327], [0.293, 4.463, 0.196], [11.659, 3.995, 11.154], [4.763, 13.902, 11.086], [3.552, 14.318, 4.668], [6.327, 2.512, 10.792], [5.662, 1.186, 7.29], [11.253, 7.566, 5.027], [13.262, 4.37, 7.199], [3.542, 11.738, 2.433], [2.297, 10.134, 9.687], [11.065, 7.056, 14.187], [14.227, 8.39, 11.937]], "Se": [[14.09, 0.193, 14.004], [0.077, 9.661, 13.959], [0.47, 13.954, 2.297], [3.343, 1.116, 6.191], [13.465, 6.385, 13.356], [6.98, 15.204, 10.634], [1.308, 7.45, 11.432], [3.545, 0.483, 2.505], [11.581, 9.664, 14.016], [4.219, 2.048, 9.334], [13.748, 5.915, 9.332], [12.446, 8.215, 2.831], [0.796, 2.124, 1.267], [10.153, 6.743, 11.785], [13.658, 6.311, 5.492]], "Te": [[3.316, 11.99, 7.735], [15.105, 9.903, 8.445], [11.172, 8.271, 8.815], [9.33, 13.905, 8.67], [1.267, 5.427, 3.359], [10.596, 15.163, 1.637], [4.604, 5.342, 11.046], [10.566, 11.866, 4.059], [7.583, 5.746, 11.456], [11.552, 12.525, 1.495], [5.426, 10.017, 1.262], [6.922, 2.209, 3.424], [6.514, 3.641, 5.854], [3.161, 0.863, 13.278], [11.783, 13.668, 7.384], [1.673, 2.435, 11.525], [9.829, 2.348, 12.603], [5.704, 11.87, 9.217], [10.183, 13.523, 13.008], [12.334, 1.157, 10.69], [2.477, 9.476, 3.859], [1.333, 12.067, 11.575], [10.935, 14.672, 4.768], [0.096, 12.261, 6.228], [4.639, 14.296, 0.641], [9.776, 2.075, 7.664], [8.076, 8.172, 15.163], [5.826, 12.655, 13.452], [9.131, 10.543, 14.039], [0.201, 8.088, 0.655], [6.193, 5.681, 1.453], [8.572, 9.168, 9.085], [2.836, 5.054, 14.525], [6.419, 14.134, 4.873], [7.54, 8.025, 6.735], [14.785, 3.117, 13.049], [8.493, 4.076, 14.365], [5.474, 2.404, 13.52], [12.229, 3.51, 0.486], [5.77, 9.524, 11.219], [12.831, 5.031, 3.128], [2.0, 12.16, 0.1], [0.595, 3.309, 7.073], [9.403, 12.096, 10.756], [15.203, 14.7, 4.724], [7.8, 15.038, 13.702], [9.919, 9.166, 2.672], [1.363, 7.828, 7.273], [9.632, 3.085, 1.498], [5.369, 6.922, 3.939], [9.896, 4.533, 8.95], [0.208, 14.816, 8.5], [13.44, 12.96, 14.146], [11.817, 9.826, 6.614], [7.549, 14.69, 1.182], [6.591, 11.382, 5.325], [14.364, 12.828, 10.084], [4.922, 3.249, 1.783], [12.686, 2.541, 4.434], [4.514, 5.485, 8.277], [0.729, 2.846, 4.186], [15.179, 10.298, 4.254], [7.56, 11.093, 2.753], [6.157, 7.399, 13.206], [4.884, 8.117, 7.448], [9.921, 3.137, 5.122], [3.86, 10.542, 13.064], [3.796, 4.903, 4.766], [2.85, 7.352, 0.808]]}}, "notes_on_the_results": {"why_null": "Values of youngs_modulus_gpa, bulk_modulus_gpa and shear_modulus_gpa that aren't known to be sound are left out."}, "run_times": ["melt and quench on a learned NEP in LAMMPS, and an anneal on PET-MAD-S 1.6, of which only 4 hot melts are used here, 6 runs (100 atoms): 621 to 1,002 s each on 4 vCPUs (AMD EPYC, Intel Xeon).", "r²SCAN+rVV10 dynamics in the DFT code, for one of a quench's four stages, 16 runs (100 atoms): 177 to 266 s each on one H100.", "r²SCAN+rVV10 relaxation, 4 runs (100 atoms): 152 to 673 s each on 8 vCPUs (AMD EPYC, Intel Xeon).", "r²SCAN optical spectrum and HSE06 levels in the DFT code, 4 runs (100 atoms): 152 to 396 s each on 16 vCPUs (AMD EPYC, Intel Xeon).", "r²SCAN+rVV10 elastic constants in the DFT code, with the ions' moves proposed by the learned potential PET-MAD-S 1.6, 4 runs (100 atoms): 272 to 382 s each on 16 vCPUs (AMD EPYC, Intel Xeon).", "r²SCAN response to a field in the DFT code, 3 runs (100 atoms): 36 to 44 s each on one H100.", "r²SCAN+rVV10 force constants in the DFT code, along moves proposed by the learned potential PET-MAD-S 1.6, 3 runs (100 atoms): 195 to 240 s each on 16 vCPUs (AMD EPYC, Intel Xeon)."]}